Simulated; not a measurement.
{"material": "amorphous Nd₀.₅Zr₀.₅O₁.₅N₀.₁₇ on GaN", "family": "amorphous insulators on GaN and silicon carbide", "design": {"channel": "GaN", "host": "Nd", "guest": "Zr", "share": 0.5, "nitrogen": 0.1}, "what": "one cell of amorphous Nd₀.₅Zr₀.₅O₁.₅N₀.₁₇", "formula": "Nd18Zr18N6O54", "method": "Quenched from the melt with the learned potential PET-MAD, which also gave the vibrations, and relaxed with its cell in r²SCAN (our DFT code). The gap with vibrations is from one snapshot, so its difference from the gap at rest is noisy. A gap is at Γ. It passes over one filled level for every 20 anions, and up to as many empty ones that are spread over fewer than ten atoms. The optical permittivity is from r²SCAN in VASP.", "check_against_measurements": {"summary": "Barriers for holes were compared with 18 photoemission values from three groups, mostly of simple oxides on GaN. A change of insulator within one group's values was 0.63 eV off, against 1.03 eV for predicting no change, but among the metal oxides alone it was hardly better than predicting no change. Barriers for electrons failed the same check (1.6 eV off, no better than no change), and oxynitrides, the interface's own dipole and the other properties are unchecked.", "properties": {"barrier for holes": {"bar": "missed, with an error in a change of 0.63 eV, where 0.5 was allowed and predicting no change gives 1.03", "least_change_taken_as_resolved": "0.65 eV"}}, "failed": {"barrier for electrons": "an error in a change of 1.63 eV, against a bar of 0.50 and 1.60 for predicting no change"}}, "known_limit": "Against 12 measured cases on GaN and SiC, ten of this method's conduction edges were within about 0.8 eV, as often high as low. MgO's was about 3 eV too low, and that of an oxide of Al and Ti 1.5 eV too high. So a change in the barrier for electrons between insulators was no better than predicting none. Where our DFT code holds a lanthanide's 4f shell in the core, it uses pslibrary's PAW files with an added f projector. That projector was set by agreement with VASP, so a repeat in VASP isn't wholly independent.", "caveats": ["The learned potential treated Nd as La. DFT has Nd with its 4f shell in the core, so the edges leave out any 4f levels.", "By our own rule, a cell is partly crystallised if its cations' strongest Bragg peak is over half a perfect crystal's. Glassy ones have 0.15 to 0.4 of it, and some lie between.", "The hybrid's gaps of these glasses can miss those of real films by about 2 eV either way. Silica's is 9.9 eV against a measured 8.9 (Afanas'ev and Stesmans, 2000), and MgO's barriers on GaN are 2.3 eV for holes and 0.1 for electrons, against a measured 1.2 and 2.8 (Supardan and colleagues, 2019)."], "quench_ps": 13.8, "partly_crystallised": false, "density_g_cm3": 6.164, "optical_permittivity_zz": 4.595, "gap_ev": {"r2scan": 3.743, "hse06": 4.627, "dielectric_dependent_pbe0": 5.111, "dielectric_dependent_pbe0_with_vibrations": 4.791}, "cations": {"Nd": {"anions_around": 6.722, "median_bond_angstrom": 2.436}, "Zr": {"anions_around": 6.0, "median_bond_angstrom": 2.122}}, "largest_force_left_ev_angstrom": 0.023, "structure_from_learned_potential": {"lattice_angstrom": [[11.326, 0.0, 0.0], [0.0, 11.326, 0.0], [0.0, 0.0, 11.326]], "sites_fractional": [["Nd", 0.6285, 0.3562, 0.7264], ["O", 0.4126, 0.9201, 0.327], ["N", 0.8668, 0.7401, 0.7238], ["Zr", 0.0109, 0.3579, 0.2747], ["Nd", 0.5166, 0.5476, 0.9839], ["Zr", 0.6323, 0.8514, 0.9677], ["Zr", 0.3038, 0.3944, 0.2124], ["Nd", 0.0033, 0.0527, 0.4928], ["O", 0.9832, 0.7031, 0.5063], ["O", 0.748, 0.242, 0.0908], ["O", 0.5647, 0.232, 0.5692], ["Zr", 0.1074, 0.8543, 0.2185], ["O", 0.741, 0.212, 0.84], ["O", 0.0404, 0.228, 0.6776], ["O", 0.2892, 0.1632, 0.0421], ["Zr", 0.6389, 0.1437, 0.977], ["Zr", 0.9381, 0.3362, 0.5346], ["O", 0.3597, 0.4519, 0.5206], ["Nd", 0.3001, 0.8188, 0.9285], ["Zr", 0.7479, 0.8926, 0.6811], ["O", 0.5174, 0.242, 0.0747], ["O", 0.6776, 0.4984, 0.1156], ["O", 0.4381, 0.5037, 0.2684], ["O", 0.2539, 0.8905, 0.131], ["Zr", 0.9034, 0.1612, 0.7826], ["Nd", 0.6011, 0.8822, 0.4037], ["O", 0.4442, 0.8667, 0.6029], ["O", 0.1932, 0.6781, 0.5977], ["Zr", 0.7934, 0.6296, 0.853], ["Nd", 0.8138, 0.0505, 0.2053], ["Nd", 0.0998, 0.5587, 0.0402], ["O", 0.0044, 0.7266, 0.1418], ["O", 0.9537, 0.4872, 0.4126], ["O", 0.1003, 0.4501, 0.5995], ["Nd", 0.944, 0.8812, 0.9449], ["Nd", 0.0864, 0.1704, 0.0474], ["O", 0.764, 0.9996, 0.9956], ["Nd", 0.3808, 0.7259, 0.2202], ["O", 0.622, 0.1264, 0.3136], ["N", 0.052, 0.2513, 0.4268], ["Nd", 0.4141, 0.0778, 0.1875], ["O", 0.1053, 0.7705, 0.8517], ["O", 0.6142, 0.6707, 0.842], ["O", 0.0545, 0.0647, 0.8667], ["O", 0.1773, 0.4567, 0.3372], ["Zr", 0.1116, 0.5857, 0.4568], ["Zr", 0.703, 0.1622, 0.4761], ["O", 0.1043, 0.9241, 0.6345], ["O", 0.2771, 0.6518, 0.0625], ["N", 0.7844, 0.7459, 0.9921], ["O", 0.1358, 0.3613, 0.1388], ["O", 0.4988, 0.756, 0.0436], ["Zr", 0.5266, 0.7315, 0.6936], ["O", 0.6564, 0.0083, 0.5712], ["Zr", 0.1885, 0.0892, 0.7429], ["Nd", 0.4784, 0.0557, 0.682], ["O", 0.3825, 0.6862, 0.7887], ["N", 0.9322, 0.5281, 0.9121], ["O", 0.4524, 0.7063, 0.4234], ["O", 0.7045, 0.4594, 0.8893], ["N", 0.6082, 0.8937, 0.7893], ["O", 0.4549, 0.4179, 0.8279], ["O", 0.1639, 0.48, 0.8544], ["O", 0.3555, 0.4141, 0.0433], ["O", 0.3115, 0.9878, 0.809], ["Zr", 0.0137, 0.4209, 0.7893], ["O", 0.7229, 0.8355, 0.2494], ["Nd", 0.3024, 0.5129, 0.7127], ["Nd", 0.6406, 0.3503, 0.2438], ["Nd", 0.2467, 0.2819, 0.4927], ["N", 0.9596, 0.2915, 0.9082], ["Nd", 0.8009, 0.606, 0.5338], ["O", 0.6635, 0.5304, 0.3844], ["O", 0.6748, 0.7686, 0.5653], ["O", 0.5165, 0.1846, 0.8449], ["Zr", 0.3821, 0.272, 0.9327], ["O", 0.2713, 0.0894, 0.577], ["O", 0.1185, 0.9536, 0.3639], ["Zr", 0.8302, 0.389, 0.0016], ["O", 0.0029, 0.9727, 0.1239], ["O", 0.2703, 0.2393, 0.7902], ["O", 0.8583, 0.4517, 0.6698], ["O", 0.5598, 0.5628, 0.6202], ["O", 0.8261, 0.0292, 0.4098], ["O", 0.1894, 0.7185, 0.3379], ["Nd", 0.2757, 0.865, 0.4888], ["O", 0.5401, 0.9998, 0.0381], ["O", 0.8307, 0.2001, 0.6092], ["Nd", 0.8039, 0.6593, 0.1831], ["O", 0.3437, 0.2521, 0.3013], ["O", 0.8795, 0.9886, 0.7452], ["Zr", 0.496, 0.544, 0.4462], ["O", 0.7939, 0.3047, 0.4048], ["O", 0.9126, 0.4595, 0.1529], ["Zr", 0.0488, 0.7651, 0.6792], ["O", 0.9592, 0.2053, 0.2034]]}, "structure_after_r2scan": {"lattice_angstrom": [[11.374, 0.027, 0.146], [0.027, 11.017, 0.39], [0.146, 0.39, 11.165]], "sites_fractional": [["Nd", 0.6287, 0.3631, 0.7209], ["O", 0.4117, 0.9158, 0.32], ["N", 0.866, 0.7451, 0.7163], ["Zr", 0.0061, 0.3527, 0.2912], ["Nd", 0.5225, 0.5406, 0.9749], ["Zr", 0.6246, 0.8384, 0.965], ["Zr", 0.2925, 0.4295, 0.1992], ["Nd", 0.0065, 0.0664, 0.4455], ["O", 0.992, 0.7237, 0.5044], ["O", 0.7295, 0.2246, 0.0888], ["O", 0.6019, 0.3222, 0.5058], ["Zr", 0.112, 0.8473, 0.2192], ["O", 0.7342, 0.2027, 0.826], ["O", 0.0379, 0.2429, 0.7034], ["O", 0.2692, 0.1575, 0.0185], ["Zr", 0.633, 0.1277, 0.9671], ["Zr", 0.9509, 0.3385, 0.5515], ["O", 0.3742, 0.4523, 0.5398], ["Nd", 0.2949, 0.8007, 0.9244], ["Zr", 0.7459, 0.9241, 0.6702], ["O", 0.5014, 0.2114, 0.0612], ["O", 0.6695, 0.4784, 0.1203], ["O", 0.45, 0.5005, 0.2788], ["O", 0.2555, 0.8755, 0.118], ["Zr", 0.9014, 0.1517, 0.795], ["Nd", 0.598, 0.9022, 0.4039], ["O", 0.4478, 0.8731, 0.5917], ["O", 0.1947, 0.6948, 0.6046], ["Zr", 0.7918, 0.6299, 0.8486], ["Nd", 0.8043, 0.0411, 0.2042], ["Nd", 0.0746, 0.5608, 0.0443], ["O", 0.9988, 0.7236, 0.1508], ["O", 0.9614, 0.5002, 0.4226], ["O", 0.0983, 0.468, 0.6196], ["Nd", 0.9379, 0.8712, 0.9613], ["Nd", 0.0742, 0.1685, 0.0561], ["O", 0.7548, 0.9886, 0.0021], ["Nd", 0.3889, 0.7177, 0.2368], ["O", 0.6313, 0.1302, 0.3163], ["N", 0.0784, 0.2615, 0.4466], ["Nd", 0.3822, 0.0603, 0.1637], ["O", 0.1007, 0.7605, 0.8623], ["O", 0.6152, 0.6801, 0.8389], ["O", 0.0563, 0.0585, 0.8744], ["O", 0.1861, 0.4662, 0.3487], ["Zr", 0.1149, 0.593, 0.4651], ["Zr", 0.7176, 0.1849, 0.4657], ["O", 0.0907, 0.9502, 0.6221], ["O", 0.2654, 0.6037, 0.1142], ["N", 0.7772, 0.7325, 0.9947], ["O", 0.1311, 0.3648, 0.1449], ["O", 0.4847, 0.7359, 0.0415], ["Zr", 0.5343, 0.7338, 0.6822], ["O", 0.6349, 0.0476, 0.5718], ["Zr", 0.1801, 0.0907, 0.7358], ["Nd", 0.4617, 0.0518, 0.6898], ["O", 0.3877, 0.6821, 0.7874], ["N", 0.9258, 0.5212, 0.9112], ["O", 0.4692, 0.6968, 0.4335], ["O", 0.6981, 0.4544, 0.8888], ["N", 0.6066, 0.906, 0.7838], ["O", 0.4528, 0.4242, 0.8174], ["O", 0.1675, 0.456, 0.8747], ["O", 0.3835, 0.3997, 0.0475], ["O", 0.2974, 0.9724, 0.8048], ["Zr", 0.0172, 0.4128, 0.8033], ["O", 0.7144, 0.8421, 0.2473], ["Nd", 0.2926, 0.5179, 0.7129], ["Nd", 0.5684, 0.3152, 0.2183], ["Nd", 0.2793, 0.2853, 0.4743], ["N", 0.9426, 0.2773, 0.9288], ["Nd", 0.8109, 0.6205, 0.5373], ["O", 0.6907, 0.5737, 0.3807], ["O", 0.6826, 0.7928, 0.5659], ["O", 0.5133, 0.1872, 0.8311], ["Zr", 0.3772, 0.2725, 0.9169], ["O", 0.2865, 0.0873, 0.5683], ["O", 0.1452, 0.9716, 0.3377], ["Zr", 0.816, 0.3873, 0.0185], ["O", 0.9954, 0.9709, 0.1282], ["O", 0.2833, 0.235, 0.7603], ["O", 0.8506, 0.445, 0.67], ["O", 0.5962, 0.5652, 0.6222], ["O", 0.8169, 0.017, 0.4177], ["O", 0.2007, 0.7286, 0.3455], ["Nd", 0.2769, 0.8773, 0.4873], ["O", 0.5227, 0.9813, 0.0296], ["O", 0.8482, 0.1788, 0.6062], ["Nd", 0.7862, 0.643, 0.1996], ["O", 0.3599, 0.2605, 0.281], ["O", 0.873, 0.9733, 0.7776], ["Zr", 0.5266, 0.5278, 0.4515], ["O", 0.8446, 0.3033, 0.3999], ["O", 0.9097, 0.4613, 0.1574], ["Zr", 0.0429, 0.7796, 0.6795], ["O", 0.9677, 0.1848, 0.2383]]}, "run_times": ["r²SCAN and HSE06 on the channel's crystal in our DFT code (4 atoms): 11 s on 16 vCPUs (Intel Xeon).", "melt, quench and vibrations of the glass with PET-MAD, 6 runs (96 atoms): 1,385 to 1,803 s each on 4 vCPUs (AMD EPYC).", "r²SCAN relaxation of the glass in our DFT code, 6 runs (96 atoms): 345 to 638 s each on 16 vCPUs (AMD EPYC, Intel Xeon).", "levels of the glass in our DFT code, once with HSE06 and twice with dielectric-dependent PBE0, 6 runs (96 atoms): 207 to 460 s each on 16 vCPUs (AMD EPYC, Intel Xeon).", "melt and quench of the insulator on the channel with PET-MAD, 10 runs (278 atoms): 1,035 to 2,094 s each on 16 vCPUs (AMD EPYC).", "r²SCAN relaxation of the stack in our DFT code, 10 runs (368 atoms): 467 to 1,259 s each on 16 vCPUs (AMD EPYC, Intel Xeon)."]}